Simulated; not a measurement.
{"formula": "Mg3CoPt12", "space_group": "P4/mmm", "property": "altermagnetism and spin splitting", "method": {"name": "r²SCAN", "program": "dft", "known_error": "Its classing of a given order agreed with a second analysis for all 137 antiferromagnets in our tests, so it is as sure as the calculated order and structure."}, "notes": ["In the calculated order, spins are opposed in all of the Co–Co pairs at 3.91 Å and in none at 5.53 Å. The real crystal's pattern can be another.", "The values leave out spin–orbit coupling.", "The remaining notes are on the crystal's structure and ground state.", "r²SCAN can give a metal moments that are too large, or that the real one lacks, and can choose the wrong order."], "structure": {"cell": {"a": 3.908, "c": 15.688}, "sites": [["Mg", "1a", 0, 0, 0], ["Mg", "2g", 0, 0, 0.2513], ["Co", "1b", 0, 0, 0.5], ["Pt", "1c", 0.5, 0.5, 0], ["Pt", "1d", 0.5, 0.5, 0.5], ["Pt", "2h", 0.5, 0.5, 0.2522], ["Pt", "4i", 0, 0.5, 0.1259], ["Pt", "4i", 0, 0.5, 0.3788]], "relaxed_in": "r²SCAN", "starting_structure": "a calculated one from the Alexandria database"}, "values": {"is_altermagnet": false, "largest_spin_moment_within_a_sphere_μB": 2.35}, "ground_state": {"method": "r²SCAN", "program": "dft", "energy_above_hull_meV_per_atom": 0, "magnetic_order": "antiferromagnetic"}, "notes_on_the_results": {"notes": ["It isn't an altermagnet, since a translation takes one spin's atoms to the other's, which makes the two spins' bands the same at every k-point. None of the orders that were searched is one."]}}